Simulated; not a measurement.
{"formula": "CdFe3(CO3)4", "space_group": "P1", "property": "a calculation that gave no result", "of": {"calculation": "magnetocrystalline anisotropy", "settings": {"functional": "r2SCAN", "self-consistent": false}}, "method": {"name": "magnetocrystalline anisotropy, for the crystal as relaxed in r²SCAN+U (U = 2.5 eV on Fe)", "program": "dft"}, "notes": ["The remaining notes are on the crystal's structure and ground state.", "In our tests on oxides, the gap in r²SCAN with a U missed measured ones by 0.5 eV on average, and was about as often too wide as too narrow.", "r²SCAN+U can choose the wrong magnetic order, or give one to a crystal that really has none.", "With a U, an order of the d orbitals can distort a crystal far more than it really does."], "caution": "The crystal's structure or ground state is in some doubt; see the notes after the results.", "structure": {"cell": {"a": 6.066, "b": 6.16, "c": 6.176, "alpha": 103.11, "beta": 102.95, "gamma": 102.38}, "sites": [["Cd", "1a", 0, 0, 0], ["Fe", "1a", 0.4635, 0.0012, 0.5375], ["Fe", "1a", 0.5348, 0.4597, 0.9958], ["Fe", "1a", 0.999, 0.5327, 0.4662], ["C", "1a", 0.0364, 0.4976, 0.9621], ["C", "1a", 0.4997, 0.499, 0.5004], ["C", "1a", 0.5006, 0.9611, 0.0371], ["C", "1a", 0.9628, 0.0372, 0.5006], ["O", "1a", 0.0277, 0.6249, 0.8241], ["O", "1a", 0.098, 0.904, 0.5018], ["O", "1a", 0.1817, 0.3724, 0.9741], ["O", "1a", 0.3596, 0.6287, 0.4968], ["O", "1a", 0.3727, 0.9723, 0.1774], ["O", "1a", 0.4994, 0.0938, 0.9045], ["O", "1a", 0.4993, 0.3643, 0.6311], ["O", "1a", 0.6293, 0.8203, 0.0264], ["O", "1a", 0.6396, 0.505, 0.3726], ["O", "1a", 0.821, 0.0292, 0.6279], ["O", "1a", 0.8988, 0.493, 0.0916], ["O", "1a", 0.9707, 0.1756, 0.3735]], "relaxed_in": "r²SCAN+U (U = 2.5 eV on Fe)", "starting_structure": "a calculated one from the Alexandria database"}, "ground_state": {"method": "r²SCAN+U", "program": "dft", "energy_above_hull_meV_per_atom": 26, "magnetic_order": "ferrimagnetic"}, "notes_on_the_results": {"notes": ["The anisotropy is not settled, since the spins' response to spin–orbit coupling comes out unstable. An unstable response may be the method's fault, or the calculated collinear order may be no minimum.", "The remaining notes are on the crystal's structure and ground state.", "The crystal's structure is within 0.1 Å of space group C2.", "The crystal's relaxation began in space group R32 with 20 atoms in the primitive cell, and didn't keep that symmetry."]}, "run_times": {"this_calculation": ["r²SCAN single point with force-theorem magnetic anisotropy, stopped by an error, 3 runs (20 atoms, 48 k-points, spin-polarised): 4.2 to 5.0 min each on 16 vCPUs (Intel Xeon), summing to 14 min."]}}